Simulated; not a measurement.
{"formula": "NbBr5", "space_group": "P-1", "property": "the band gap in the modified Becke–Johnson potential, a semilocal stand-in for a hybrid", "method": {"name": "the mBJ potential, starting from the crystal as relaxed in r²SCAN+rVV10", "program": "VASP 6.6.1", "run_in": "mBJ", "in_general": "Tran and Blaha's potential (2009) is made for gaps. It is self-consistent on the ground state's structure and magnetic order, without spin–orbit coupling. In our tests against measured gaps, it erred by 0.2 eV without bias for 29 common s–p semiconductors, where r²SCAN was 0.55 too low. mBJ averaged 0.7 too low for wide-gap insulators, 0.4 for empty d shells and 1.3 for copper(I). Open d shells can be far off. VASP gives the potential and its levels, and our own scripts find the band edges.", "caveats": ["The authors of mBJ fitted its two parameters to the measured band gaps of 23 solids, and this crystal may have been among them."]}, "values": {"band_gap_in_mBJ_in_eV": 1.92, "excess_of_the_least_direct_gap_over_the_band_gap_in_mBJ_in_eV": 0.06}, "structure": {"cell": {"a": 6.485, "b": 7.067, "c": 9.614, "alpha": 108.93, "beta": 90.89, "gamma": 116.15}, "sites": [["Nb", "2i", 0.1073, 0.2225, 0.2236], ["Br", "2i", 0.0763, 0.8139, 0.5621], ["Br", "2i", 0.1236, 0.6156, 0.8516], ["Br", "2i", 0.2479, 0.1873, 0.9547], ["Br", "2i", 0.3105, 0.0051, 0.2484], ["Br", "2i", 0.4559, 0.5861, 0.3348]], "relaxed_in": "r²SCAN+rVV10", "starting_structure": "a measured one from the Crystallography Open Database"}, "notes_on_the_results": {"notes": ["Band gap in mBJ, by VASP, on the structure that r²SCAN+rVV10 gave: 1.92 eV, indirect, from a point near k = (0.15, −0.17, 0.05) to a point near k = (0.27, 0.2, −0.34). The least direct gap is 1.97 eV, at a point near k = (0.17, −0.16, 0.05). Here k is in the reciprocal axes of the conventional cell.", "The potential's strength c, which follows from the cell's mean of |∇ρ|/ρ, is 1.32. Becke and Johnson's own potential has c = 1.", "Band gap in r²SCAN+rVV10 itself, by our DFT code in the ground state: 1.75 eV, indirect, from a point near k = (0.14, −0.15, 0.04) to a point near k = (0.28, 0.19, −0.35)."]}, "run_times": {"this_calculation": ["VASP, mBJ ground state and band-edge search (12 atoms, 32 k-points): 50 min on 16 vCPUs (Intel Xeon)."]}}